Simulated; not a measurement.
{"formula": "YHf4Ir5", "space_group": "P4/mmm", "property": "relaxed structure and formation energy", "method": {"name": "r²SCAN", "program": "dft", "known_error": "On alloys and other crystals with few anions or none in our tests, it missed measured formation enthalpies by 0.05 eV per atom and volumes by 1.5% on average. Its competing phases and elements may have used any of our builds. Put on one zero, their energies agreed within 0.13 meV per atom in nine of ten, but about one magnetic run in fifty ended in another state."}, "notes": ["A learned potential took the relaxation's first steps, and DFT finished it. No distortion of lower symmetry was looked for, except any that an order of spins or orbitals brings, so the crystal may be unstable against one.", "The values with spin–orbit coupling rest on a further run, with no atom moved. All the others leave it out.", "The hull is built from a list of measured and predicted phases of these elements, in the same method. Most of those were relaxed by a learned potential and then loosely by DFT, which in a few left the potential's cell as it was.", "In our tests the cohesive energies of 22 transition metals missed by 0.4 eV per atom on average, and a compound carries its elements' errors in proportion.", "The states at the Fermi level are averaged over about 0.1 eV.", "A label such as Hf1 counts that element's sites, in the structure's order.", "The formation energy is relative to hcp Y (ferromagnetic in r²SCAN, unlike the real metal; the moments lower that metal by about 40 meV per Y atom), hcp Hf and fcc Ir.", "Our list of phases has no other structure of this formula, so none was compared."], "caution": "Some of these results are doubtful; see the notes after them.", "values": {"formation_energy_eV_per_atom": -0.963, "energy_above_hull_meV_per_atom": 51, "cohesive_energy_eV_per_atom": 7.48, "band_gap_eV": 0.0, "states_at_fermi_level_per_eV_per_atom": 0.61, "unenhanced_sommerfeld_coefficient_mJ_per_K2_per_mol_of_atoms": 1.43, "density_g_per_cm3": 16.19, "volume_Å3_per_atom": 18.09, "magnetic_order": "none", "formation_energy_with_spin_orbit_eV_per_atom": -0.959, "band_gap_with_spin_orbit_eV": 0.0, "states_at_fermi_level_with_spin_orbit_per_eV_per_atom": 0.59, "dimensions_of_bonding": 3, "is_polar": false, "nearest_neighbours_Å": {"Hf–Ir": 2.73, "Y–Ir": 3.13}, "neighbours": {"Y": "8 Ir at 3.13 Å, 4 Y at 3.27 Å and 2 Hf at 3.56 Å", "Hf1": "8 Ir (4 at 2.73 and 4 at 2.89 Å), 5 Hf (4 at 3.27 and 1 at 3.29 Å) and 1 Y at 3.56 Å", "Hf2": "8 Ir (4 at 2.79 and 4 at 2.82 Å) and 6 Hf (1 at 3.23, 4 at 3.27 and 1 at 3.29 Å)", "Ir1": "8 Hf at 2.82 Å and 6 Ir (2 at 3.18 and 4 at 3.27 Å)", "Ir2": "4 Hf at 2.73 Å, 4 Y at 3.13 Å and 5 Ir (1 at 3.18 and 4 at 3.27 Å)", "Ir3": "8 Hf (4 at 2.79 and 4 at 2.89 Å) and 6 Ir (2 at 3.18 and 4 at 3.27 Å)"}, "lowest_mixture_of_other_formulas": [{"formula": "HfIr", "space_group": "Cmcm", "share_of_atoms": 0.733, "formation_energy_eV_per_atom": -1.053, "structure_is_by_analogy": true}, {"formula": "Y3HfIr4", "space_group": "P4/mmm", "share_of_atoms": 0.267, "formation_energy_eV_per_atom": -0.907, "structure_is_from": "Alexandria"}], "energy_above_that_mixture_meV_per_atom": 51}, "structure": {"cell": {"a": 3.269, "c": 16.931}, "sites": [["Y", "1a", 0, 0, 0], ["Hf", "2g", 0, 0, 0.2102], ["Hf", "2g", 0, 0, 0.4046], ["Ir", "1d", 0.5, 0.5, 0.5], ["Ir", "2h", 0.5, 0.5, 0.1243], ["Ir", "2h", 0.5, 0.5, 0.3123]], "relaxed_in": "r²SCAN", "before_relaxation": {"source": "a calculated one from the Alexandria database", "space_group": "P4/mmm", "cell": {"a": 3.297, "c": 16.868}, "sites": [["Y", "1a", 0, 0, 0], ["Hf", "2g", 0, 0, 0.2079], ["Hf", "2g", 0, 0, 0.4033], ["Ir", "1d", 0.5, 0.5, 0.5], ["Ir", "2h", 0.5, 0.5, 0.1233], ["Ir", "2h", 0.5, 0.5, 0.3115]]}}, "notes_on_the_results": {"notes": ["In a separate calculation of its elastic constants at 0 K, a strain lowered the structure's energy, so it came out mechanically unstable. These values are for it undistorted.", "No lower state came from starting with parallel or opposed spins."]}, "run_times": {"relaxation_and_ground_state": ["The learned potential PET-MAD, first guess at the structure, which DFT may not use (10 atoms): 14 s on 4 vCPUs (AMD EPYC).", "r²SCAN single point, 10 runs (10 atoms): from 12 s (50 k-points, spin-polarised) to 43 s (256 k-points, spin-polarised, light settings) on 4 vCPUs, summing to 4.3 min.", "r²SCAN single point, 2 runs (20 atoms, 128 k-points, spin-polarised, light settings): 25 to 27 s each on 16 vCPUs (AMD EPYC).", "r²SCAN relaxation (10 atoms, 256 k-points, 7 steps): 17 s on 16 vCPUs (AMD EPYC).", "r²SCAN single point with band energies (10 atoms, 288 k-points, bands at 141 k-points): 11 s on 16 vCPUs (AMD EPYC).", "r²SCAN single point with density of states (10 atoms, 98 k-points, 784-point k-mesh for the density of states): 18 s on 4 vCPUs (AMD EPYC).", "r²SCAN+SOC single point with density of states (10 atoms, 98 k-points, 784-point k-mesh for the density of states): 37 s on 16 vCPUs (AMD EPYC).", "Together these used 50 vCPU-minutes."]}}